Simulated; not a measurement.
{"formula": "C11H8IN3O2", "space_group": "P-1", "property": "refractive index and optical absorption", "method": {"name": "r²SCAN+rVV10 by independent particles, moved to HSE06's gap, without excitons, local fields, phonons or spin–orbit coupling", "program": "dft", "known_error": "In our tests on three crystals of molecules or rare-gas atoms the refractive index was 6 to 9% too high, partly because their relaxed cells are denser than the measured ones."}, "notes": ["Local fields, which are strong in a molecule or a molecular ion, would lower the index most along its bonds, and can halve the birefringence, though they hardly changed a carbonate's. If p, d or f levels of I form a band edge, spin–orbit coupling mixes them, which can brighten a weak or forbidden transition, though not one that parity forbids, and can shrink the spread between polarisations.", "The onsets rest on HSE06's gap, which is too narrow in such crystals, and leave out excitons, which lower a real edge and so take back much of that error, or reverse it. In our two tests, that gap lay 0.3 and 0.4 eV above the measured edge of absorption.", "Coordinates of k are in the reciprocal axes of the conventional cell.", "The remaining notes are on the crystal's structure and ground state.", "In a crystal of molecules, the gap in r²SCAN+rVV10 was typically 35 to 45% narrower than by G₀W₀ in our tests."], "caution": "Some of these results are doubtful; see the notes after them.", "values": {"refractive_index_at_long_wavelengths": 1.82, "electronic_permittivity": 3.31, "refractive_index_at_589_nm": 1.88, "refractive_index_at_589_nm_by_polarisation": {"at 37° from c": 1.56, "at 44° from a": 1.87, "at 51° from a": 2.15}, "birefringence_at_long_wavelengths": 0.521, "birefringence_at_589_nm": 0.584, "abbe_number": 19, "onset_of_direct_absorption_at_1_per_μm_eV": 3.47, "onset_above_band_gap_eV": 0.02, "onset_of_direct_absorption_at_10_per_μm_eV": 3.63, "direct_absorption_at_589_nm_per_μm": 0, "efficiency_of_an_ideal_solar_cell_0.5_μm_thick_by_direct_absorption_percent": 1.2}, "structure": {"cell": {"a": 6.695, "b": 7.887, "c": 10.979, "alpha": 83.86, "beta": 78.02, "gamma": 85.41}, "sites": [["C", "2i", 0.0058, 0.0263, 0.2808], ["C", "2i", 0.0226, 0.626, 0.1311], ["C", "2i", 0.0267, 0.7744, 0.0486], ["C", "2i", 0.0941, 0.1901, 0.5512], ["C", "2i", 0.1097, 0.7468, 0.439], ["C", "2i", 0.1464, 0.0502, 0.6307], ["C", "2i", 0.2095, 0.9658, 0.2716], ["C", "2i", 0.2254, 0.5756, 0.132], ["C", "2i", 0.2515, 0.2674, 0.4597], ["C", "2i", 0.2609, 0.8254, 0.3504], ["C", "2i", 0.3669, 0.0548, 0.1759], ["H", "2i", 0.0311, 0.8651, 0.7814], ["H", "2i", 0.0991, 0.1493, 0.9803], ["H", "2i", 0.1483, 0.6388, 0.5012], ["H", "2i", 0.2943, 0.4689, 0.1816], ["H", "2i", 0.3045, 0.003, 0.6231], ["H", "2i", 0.3477, 0.9374, 0.8959], ["H", "2i", 0.4189, 0.7773, 0.3415], ["H", "2i", 0.4909, 0.6985, 0.0254], ["O", "2i", 0.3211, 0.1787, 0.1074], ["O", "2i", 0.4448, 0.0098, 0.8282], ["N", "2i", 0.2193, 0.8126, 0.0018], ["N", "2i", 0.3367, 0.6912, 0.0537], ["N", "2i", 0.3819, 0.3278, 0.3856], ["I", "2i", 0.233, 0.4933, 0.7688]], "relaxed_in": "r²SCAN+rVV10", "starting_structure": "a measured one from the Crystallography Open Database"}, "ground_state": {"method": "r²SCAN+rVV10", "program": "dft", "energy_above_hull_meV_per_atom": 301, "magnetic_order": "none"}, "notes_on_the_results": {"notes": ["Every transition is moved up by 0.75 eV, which makes the least direct gap 3.47 eV, as in HSE06. That is also its band gap, to within 0.02 eV.", "The transition across r²SCAN+rVV10's least direct gap, at a point near k = (0.42, −0.15, 0.45), is weak: its Kane energy 2|p|²/m is 0.08 eV, as a mean over polarisations. The first transition at that point whose mean Kane energy is 1 eV or more lies 1.23 eV higher.", "Some polarisation reaches 1 per μm at 3.47 eV, and each has done so by 4.17 eV. But they don't all reach it at once until 4.70 eV.", "Up to 10 eV, the mean ε₂, smoothed by 0.1 eV, has 7 peaks, of which the lowest in energy and the most prominent are 0.71 at 3.6 eV, 5.7 at 4.9 eV, 3.2 at 6.9 eV and 5.0 at 9.0 eV.", "Spin–orbit coupling, which is left out, narrows the least direct gap by 0.05 eV, and may move the onsets by as much."]}, "run_times": {"this_property": ["HSE06 single point with band energies (50 atoms, 18 k-points, bands at 9 k-points): 39 s on 32 vCPUs (Intel Xeon).", "r²SCAN+rVV10 single point with independent-particle optics (50 atoms, 36 k-points, 226 bands, k·p interpolation between the k-points): 48 s on 16 vCPUs (Intel Xeon).", "r²SCAN+rVV10 single point with independent-particle optics (50 atoms, 36 k-points, 1 k-point for the optics, 73 empty bands): 29 s on 16 vCPUs (Intel Xeon).", "Together these used 41 vCPU-minutes."]}}